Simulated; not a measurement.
{"formula": "Pb2EuSbO6", "space_group": "R-3", "property": "magnetic ordering temperature, exchange couplings and magnons", "method": {"name": "r²SCAN+U (U = 5.4 eV on Eu) linear response, with a classical Monte Carlo", "program": "The DFT code and UppASD 6.0.2", "known_error": "Our tests had too few crystals with such spins to give its error."}, "notes": ["These values belong to the calculated collinear order, which may well not be the real one, and another order would have others.", "The spins are turned slightly, with all the electrons free to relax, and the energy is mapped on E = −Σ J e·e over pairs of unit vectors, so a positive J favours parallel spins.", "The response is on a k-mesh of 125 points, with 112 empty bands and a smearing of 0.05 eV.", "The Curie–Weiss temperature is much rougher than an ordering temperature, and can have the wrong sign where couplings compete.", "With the same couplings, quantum spins S would have mean-field and Curie–Weiss temperatures (S + 1)/S times as large as these classical ones.", "The model leaves out the spins' dipolar energy, which matters where they order at a few kelvin.", "With a U the couplings and magnons may still be too strong. Classical spins order too low, which can hide that in the temperature.", "The values leave out spin–orbit coupling.", "The remaining notes are on the crystal's structure and ground state.", "r²SCAN puts Eu's filled 4f levels too high, which narrows the gap of a compound of divalent Eu or closes it, and its volume can be 5% too small. It also binds trivalent Eu too weakly, by about 0.6 eV for each Eu atom beyond its usual error, in our test against measurement.", "Beside the open 4f shell of trivalent Ce, Eu or Yb, the gap in r²SCAN usually opens at the 4f levels, and was 4 to 8 times too narrow in our tests on five oxides.", "r²SCAN can choose the wrong magnetic order, or give one to a crystal that really has none."], "caution": "Some of these results are doubtful; see the notes after them.", "values": {"curie_temperature_K": null}, "structure": {"cell": {"a": 6.057, "c": 13.996}, "sites": [["Pb", "6c", 0, 0, 0.2675], ["Eu", "3a", 0, 0, 0], ["Sb", "3b", 0, 0, 0.5], ["O", "18f", 0.0417, 0.4483, 0.2527]], "relaxed_in": "r²SCAN", "starting_structure": "a calculated one, made by putting other elements into a structure from the Materials Project or the Crystallography Open Database and relaxing it with the learned potential PET-OMat"}, "ground_state": {"method": "r²SCAN", "program": "dft", "energy_above_hull_meV_per_atom": 43, "magnetic_order": "ferromagnetic"}, "notes_on_the_results": {"notes": ["None of the figures below is given as a value, since its Eu has the moment of the trivalent ion, whose real orbital moment cancels its spin, so that the real crystal may lack the model's spins on Eu.", "In this calculation it is an insulator. Its spins are Eu 6.00 μB, with what they induce around them.", "The chief couplings in meV, each with the first atom's number of such neighbours: Eu–Eu −0.01 (6 at 5.83 Å).", "All of one atom's couplings add up to: Eu −0.13 meV. The model fades them out between 7 and 14 Å, and each sum is of the faded ones, though the chief couplings are given whole. Couplings that aren't listed change these sums markedly.", "Cooled in UppASD, the model ends in a spiral with a period of about 8.3 Å, 0.09 meV per spin below this order. In that state the Eu–Eu pairs at 5.83 Å that are parallel in this order have a mean cosine of −0.67, and the Eu–Eu pairs at 6.06 Å that are parallel in this order have a mean cosine of +0.17.", "In a classical Monte Carlo (UppASD) the cooled state orders at 0.06 K, against 0.18 K in mean field. That state isn't the collinear order that was calculated. Couplings from small turns may not hold so far from the calculated order, so they suggest only that turning some spins would lower it. The Curie–Weiss temperature is −0.49 K for these classical spins.", "In our tests this response put near neighbours' couplings up to about 4 meV too far in favour of the order that it started from. With couplings as weak as these, that can decide whether the order is stable, and raise its temperature and its magnons' energies and speeds.", "The remaining notes are on the crystal's structure and ground state.", "Another structure of this formula, one built by analogy with a form of Pb₂TmSbO₆, in space group C2/c, lies 6 meV per atom below the crystal.", "Its Eu has a moment of about 6 μB, which marks it as trivalent, or nearly so. The real trivalent ion has no moment in its ground state, since its orbital moment, which is left out here, cancels its spin. r²SCAN also puts its one empty majority-spin 4f level at or just above the Fermi level, which closes any real gap or makes it far too narrow."]}, "run_times": {"this_property": ["r²SCAN+U single point (10 atoms, 98 k-points, spin-polarised, light settings): 15 s on 4 vCPUs (Intel Xeon).", "r²SCAN+U single point with exchange couplings (10 atoms, 5×5×5 k-mesh, spin-polarised): 53 s on 16 vCPUs (Intel Xeon).", "UppASD, classical Heisenberg Monte Carlo temperature scan with the model's ground state (1 spin and 40 couplings per cell, supercells of some thousands of spins): 39 s on 16 vCPUs (AMD EPYC).", "Together these used 26 vCPU-minutes."]}}